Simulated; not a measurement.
{"formula": "HfZr2Ir", "space_group": "I-42m", "property": "relaxed structure and formation energy", "method": {"name": "r²SCAN", "program": "dft", "known_error": "On alloys and other crystals with few anions or none in our tests, it missed measured formation enthalpies by 0.05 eV per atom and volumes by 1.5% on average. Its competing phases and elements may have used any of our builds. Put on one zero, their energies agreed within 0.13 meV per atom in nine of ten, but about one magnetic run in fifty ended in another state."}, "notes": ["A learned potential took the relaxation's first steps, and DFT finished it. No distortion of lower symmetry was looked for, except any that an order of spins or orbitals brings, so the crystal may be unstable against one.", "The values with spin–orbit coupling rest on a further run, with no atom moved and the spins started along c. All the others leave it out.", "The hull is built from a list of measured and predicted phases of these elements, in the same method. Most of those were relaxed by a learned potential and then loosely by DFT, which in a few left the potential's cell as it was.", "In our tests the cohesive energies of 22 transition metals missed by 0.4 eV per atom on average, and a compound carries its elements' errors in proportion.", "The states at the Fermi level are averaged over about 0.1 eV.", "A label such as Zr1 counts that element's sites, in the structure's order.", "The formation energy is relative to hcp Hf, ω-Zr (lower in r²SCAN than its usual form) and fcc Ir.", "Our list of phases has no other structure of this formula, so none was compared."], "caution": "Some of these results are doubtful; see the notes after them.", "values": {"formation_energy_eV_per_atom": -0.575, "energy_above_hull_meV_per_atom": 33, "cohesive_energy_eV_per_atom": 6.79, "band_gap_eV": 0.0, "states_at_fermi_level_per_eV_per_atom": 0.96, "unenhanced_sommerfeld_coefficient_mJ_per_K2_per_mol_of_atoms": 2.26, "density_g_per_cm3": 11.15, "volume_Å3_per_atom": 20.59, "magnetic_order": "ferromagnetic", "kind_of_order_is_decided_in_this_method": false, "net_moment_μB_per_formula_unit": 0.27, "formation_energy_with_spin_orbit_eV_per_atom": -0.582, "band_gap_with_spin_orbit_eV": 0.0, "states_at_fermi_level_with_spin_orbit_per_eV_per_atom": 0.96, "dimensions_of_bonding": 3, "is_polar": false, "nearest_neighbours_Å": {"Zr–Ir": 2.74, "Hf–Ir": 2.76}, "neighbours": {"Hf": "2 Ir at 2.76 Å, 9 Zr at 3.02 to 3.50 Å and 2 Hf at 3.16 Å [2 more Ir at 3.50 Å]", "Zr1": "4 Ir (2 at 2.74 and 2 at 2.93 Å), 4 Hf (2 at 3.10 and 2 at 3.50 Å) and 7 Zr (1 at 3.16, 2 at 3.24 and 4 at 3.63 Å)", "Zr2": "2 Ir at 2.78 Å, 7 Zr at 2.91 to 3.65 Å and 5 Hf at 3.02 to 3.44 Å", "Ir": "6 Zr (2 at 2.74, 2 at 2.78 and 2 at 2.93 Å) and 2 Hf at 2.76 Å"}, "lowest_mixture_of_other_formulas": [{"formula": "HfZrIr", "space_group": "Pnma", "share_of_atoms": 0.75, "formation_energy_eV_per_atom": -0.811, "structure_is_from": "OQMD"}, {"formula": "Zr", "share_of_atoms": 0.25}], "energy_above_that_mixture_meV_per_atom": 33}, "structure": {"cell": {"a": 10.735, "c": 5.716}, "sites": [["Hf", "8i", 0.2054, 0.2054, 0.2603], ["Zr", "8f", 0.3529, 0, 0], ["Zr", "8i", 0.096, 0.096, 0.7631], ["Ir", "8g", 0.2914, 0, 0.5]], "relaxed_in": "r²SCAN", "before_relaxation": {"source": "a calculated one, made by putting other elements into a structure from the Materials Project or the Crystallography Open Database and relaxing it with the learned potential PET-OMat", "space_group": "I-42m", "cell": {"a": 10.753, "c": 5.728}, "sites": [["Hf", "8i", 0.2056, 0.2056, 0.2587], ["Zr", "8f", 0.3544, 0, 0], ["Zr", "8i", 0.0964, 0.0964, 0.7673], ["Ir", "8g", 0.2903, 0, 0.5]]}}, "notes_on_the_results": {"notes": ["The magnetic order is undecided, since the lowest states are too close to rank with confidence. DFT often gives a metal weak moments that the real one lacks, so this one's may not be real."]}, "run_times": {"relaxation_and_ground_state": ["The learned potential PET-MAD, first guess at the structure, which DFT may not use (16 atoms): 13 s on 4 vCPUs (Intel Xeon).", "r²SCAN single point, 14 runs (16 atoms): from 19 s (96 k-points, light settings) to 4.4 min (320 k-points, spin-polarised) on 4 vCPUs, summing to 17 min.", "r²SCAN single point (32 atoms, 108 k-points, spin-polarised, light settings): 6 s on one H100 GPU.", "r²SCAN single point, 3 runs: from 14 s (16 atoms, 320 k-points) to 3.1 min (32 atoms, 108 k-points, spin-polarised, light settings) on 16 vCPUs, summing to 4.9 min.", "r²SCAN relaxation, 2 runs (16 atoms): 3.3 min (160 k-points, spin-polarised, 8 steps) and 3.8 min (320 k-points, 5 steps) on 4 vCPUs.", "r²SCAN single point with band energies (16 atoms, 320 k-points, bands at 82 k-points, spin-polarised): 8.8 min on 4 vCPUs (Intel Xeon Platinum 8259CL).", "r²SCAN single point with density of states (16 atoms, 81 k-points, 648-point k-mesh for the density of states, spin-polarised): 37 s on 16 vCPUs (AMD EPYC).", "r²SCAN+SOC single point with density of states (16 atoms, 81 k-points, 648-point k-mesh for the density of states): 31 s on one H100 GPU.", "Together these used 3.7 vCPU-hours and 38 s of an H100."]}}